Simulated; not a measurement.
{"formula": "Y2Nb3Ge4", "space_group": "Pnma", "property": "orbital make-up of the electronic states", "method": {"name": "r²SCAN, with Löwdin's projections of the states", "program": "our DFT code", "known_error": "In our tests on 61 crystals, our DFT code and VASP agreed within 0.05 eV on a centre and 1 point on a share nine times in ten, but another choice of orbitals often changes a share by 10 to 60% of itself, and typically moves a centre by 0.1 eV, or by 0.3 for an early metal's d and 0.7 for a metal's p."}, "notes": ["Our DFT code projects the states on free atoms' orbitals, made orthogonal by Löwdin's method, and our own script averages over energy, so counts and shares are approximate.", "A shell's centre is the mean energy of the middle 80% of its filled states, over all its element's atoms, and its marks are the means around their 10% and 90% points. Its count includes its share of the bonds, so a formally empty shell has one too.", "Energies are from the Fermi level, and states are counted down to −17 eV. A shell may have gaps between its marks, so its centre is a mean and needn't be a level. Weight in a distant band can pull a mark far out, and the centre too.", "Densities of states are of both spins, and are converged to about 5%, except beside narrow peaks and in dips. Those at the Fermi level are averaged over about 0.1 eV, so beside a steep edge they take in its tail.", "The rest of the states lies in shells that aren't named, such as most elements' outer s, or in no orbital, as between the atoms. Most metals' empty p shells aren't projected on, so their neighbours' counts and shares take in part of that weight.", "The d shell of Y is wide enough to take in part of the neighbours' states, so its weight in the filled states and at the Fermi level can be too high."], "values": {"filled_shells": {"Y 4d": {"electrons_per_atom": 2.2, "centre_eV": -2.36, "lower_mark_eV": -7.5, "upper_mark_eV": -0.5}, "Nb 4d": {"electrons_per_atom": 4.3, "centre_eV": -2.01, "lower_mark_eV": -5.6, "upper_mark_eV": -0.4}, "Ge 4s": {"electrons_per_atom": 1.3, "centre_eV": -8.96, "lower_mark_eV": -10.4, "upper_mark_eV": -6.3}, "Ge 4p": {"electrons_per_atom": 2.9, "centre_eV": -2.94, "lower_mark_eV": -5.3, "upper_mark_eV": -1.3}}, "states_at_the_fermi_level_per_eV_per_atom": 0.33, "mean_states_per_eV_per_atom_in_ranges_from_the_fermi_level": {"−1.5 to 0 eV": 0.67, "−0.3 to 0 eV": 0.43, "0 to 0.3 eV": 0.26, "0 to 1.5 eV": 0.39}, "shares_at_the_fermi_level_percent": {"Nb 4d": 65, "Y 4d": 17, "Ge 4p": 13, "Ge 4s": 1, "the rest": 4}, "states_at_the_fermi_level_per_eV_per_atom_of_its_element": {"Y 4d": 0.25, "Nb 4d": 0.65, "Ge 4s": 0.005, "Ge 4p": 0.096}}, "structure": {"cell": {"a": 6.994, "b": 13.542, "c": 7.183}, "sites": [["Y", "8d", 0.0027, 0.0956, 0.174], ["Nb", "4c", 0.1647, 0.25, 0.5138], ["Nb", "8d", 0.1594, 0.627, 0.3277], ["Ge", "4c", 0.0404, 0.25, 0.8783], ["Ge", "4c", 0.3051, 0.25, 0.135], ["Ge", "8d", 0.1735, 0.0416, 0.5389]], "relaxed_in": "r²SCAN", "starting_structure": "a calculated one from the Materials Project"}, "ground_state": {"method": "r²SCAN", "program": "our DFT code", "energy_above_hull_meV_per_atom": 0, "magnetic_order": "none"}, "notes_on_the_results": {"notes": ["Within 1.5 eV of the Fermi level the density of states, per eV and atom and averaged over about 0.1 eV, is highest (0.97) at −0.80 eV. It stays above half of that from −1.48 to −0.23 eV. Within 1.5 eV of the Fermi level it is lowest (0.23) at +0.30 eV."]}, "run_times": {"this_property": ["Our DFT code, r²SCAN single point with density of states (36 atoms, 75 k-points, 450-point k-mesh for the density of states): 2.7 min on 16 vCPUs (AMD EPYC)."]}}